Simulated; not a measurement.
{"formula": "ScAuSn", "space_group": "P6_3mc", "property": "relaxed structure and formation energy", "method": {"name": "r²SCAN", "program": "our DFT code", "known_error": "On alloys and other crystals with few anions or none in our tests, it missed measured formation enthalpies by 0.05 eV per atom and volumes by 1.5% on average. Its competing phases and elements may have used any of our builds. Put on one zero, their energies agreed within 0.13 meV per atom in nine of ten, but about one magnetic run in fifty ended in another state."}, "notes": ["A learned potential took the relaxation's first steps, and DFT finished it. No distortion of lower symmetry was looked for, except any that an order of spins or orbitals brings, so the crystal may be unstable against one.", "The values with spin–orbit coupling rest on a further run, with no atom moved. All the others leave it out. In our tests on six compounds, our DFT code and VASP differed by 0.01 eV per atom on average in the coupling's effect on the formation energy.", "The hull is built from a list of measured and predicted phases of these elements, in the same method. Most of those were relaxed by a learned potential and then loosely by DFT, which in a few left the potential's cell as it was.", "In our tests the cohesive energies of 22 transition metals missed by 0.4 eV per atom on average, and a compound carries its elements' errors in proportion.", "The states at the Fermi level are averaged over about 0.1 eV.", "The formation energy is relative to hcp Sc (ferromagnetic in r²SCAN, unlike the real metal; the moments lower that metal by about 40 meV per Sc atom), fcc Au and grey Sn.", "The relaxed crystal is itself among the listed phases, one from the Materials Project.", "r²SCAN puts grey tin, the reference for Sn, about 0.1 eV per atom too far below white tin, the metal (against the real difference in Mehl et al., arXiv:2010.07168). So a metal's formation energy can be about 0.1 eV too high for each Sn atom, as our fit to measured intermetallics also finds, with a wide scatter. That changes its energy above the hull only where elemental Sn is a competing phase."], "values": {"formation_energy_eV_per_atom": -0.757, "energy_above_hull_meV_per_atom": 95, "cohesive_energy_eV_per_atom": 4.33, "band_gap_eV": 0.0, "states_at_fermi_level_per_eV_per_atom": 0.15, "unenhanced_sommerfeld_coefficient_mJ_per_K2_per_mol_of_atoms": 0.36, "density_g_per_cm3": 9.3, "volume_Å3_per_atom": 21.47, "magnetic_order": "none", "formation_energy_with_spin_orbit_eV_per_atom": -0.78, "band_gap_with_spin_orbit_eV": 0.0, "states_at_fermi_level_with_spin_orbit_per_eV_per_atom": 0.15, "dimensions_of_bonding": 3, "is_polar": true, "nearest_neighbours_Å": {"Au–Sn": 2.75, "Sc–Au": 2.86}, "neighbours": {"Sc": "6 Au (3 at 2.86 and 3 at 3.60 Å), 6 Sn (3 at 3.10 and 3 at 3.26 Å) and 2 Sc at 3.60 Å", "Au": "4 Sn (3 at 2.75 and 1 at 2.79 Å) and 6 Sc (3 at 2.86 and 3 at 3.60 Å)", "Sn": "4 Au (3 at 2.75 and 1 at 2.79 Å) and 6 Sc (3 at 3.10 and 3 at 3.26 Å)"}, "lowest_mixture_of_other_formulas": [{"formula": "Sc2Au2Sn", "space_group": "P4_2/mnm", "share_of_atoms": 0.833, "formation_energy_eV_per_atom": -0.822, "structure_is_from": "the Materials Project"}, {"formula": "Sn", "share_of_atoms": 0.167}], "energy_above_that_mixture_meV_per_atom": -72}, "measured": ["Measured on ScSnAu (F-43m): volume 22.04 Å³/atom (diffraction)."], "structure": {"cell": {"a": 4.543, "c": 7.205}, "sites": [["Sc", "2a", 0, 0, 0], ["Au", "2b", "1/3", "2/3", 0.157], ["Sn", "2b", "1/3", "2/3", 0.7695]], "relaxed_in": "r²SCAN", "before_relaxation": {"source": "a calculated one from the Open Quantum Materials Database", "space_group": "P6_3mc", "cell": {"a": 4.585, "c": 7.116}, "sites": [["Sc", "2a", 0, 0, 0], ["Au", "2b", "1/3", "2/3", 0.1717], ["Sn", "2b", "1/3", "2/3", 0.7751]]}}, "notes_on_the_results": {"notes": ["The crystal lies 95 meV per atom above another structure of this formula, a measured one (COD 1510293) in space group F-43m. That structure has a formation energy of −0.852 eV per atom and 22.5 Å³ per atom, and is listed with 3 atoms in its primitive cell. On its own mesh of k-points, that structure's gap is 0.2 eV in r²SCAN (a full calculation, which looks between those k-points, may find it up to 1 eV narrower, or closed).", "No lower state came from starting with parallel spins.", "It has no gap, as the valence and conduction bands overlap, by at least 0.49 eV.", "With spin–orbit coupling it has no gap, as the valence and conduction bands overlap by at least 0.49 eV. Without it there is none, as they overlap by at least 0.49 eV. The two overlaps come from different k-points, so a change in them needn't all be the coupling's."]}, "run_times": {"relaxation_and_ground_state": ["The learned potential PET-MAD, first guess at the structure, which DFT may not use (6 atoms): 15 s on 4 vCPUs (AMD EPYC).", "Our DFT code, r²SCAN single point, 5 runs (6 atoms): from 8 s (320 k-points, light settings) to 16 s (320 k-points, spin-polarised, light settings) on 4 vCPUs (Intel Xeon), summing to 66 s.", "Our DFT code, r²SCAN relaxation (6 atoms, 384 k-points, 4 steps): 24 s on 4 vCPUs (Intel Xeon).", "Our DFT code, r²SCAN single point with band energies, 3 runs (6 atoms, 486 k-points): from 21 s (bands at 21 k-points) to 35 s (bands at 155 k-points) on 4 vCPUs (Intel Xeon), summing to 79 s.", "Our DFT code, r²SCAN single point with band energies (6 atoms, 486 k-points, bands at 469 k-points): 14 s on 16 vCPUs (Intel Xeon).", "Our DFT code, r²SCAN single point with density of states (6 atoms, 196 k-points, 1,568-point k-mesh for the density of states): 27 s on 4 vCPUs (Intel Xeon).", "Our DFT code, r²SCAN+SOC single point with density of states (6 atoms, 196 k-points, 1,568-point k-mesh for the density of states): 27 s on 16 vCPUs (Intel Xeon).", "Our DFT code, r²SCAN+SOC single point with band energies (6 atoms, 196 k-points, bands at 10 k-points): 38 s on 4 vCPUs (Intel Xeon).", "Together these used 28 vCPU-minutes."]}}